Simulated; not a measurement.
{"formula": "Tl2GeSe3", "space_group": "P-1", "property": "point defect", "of": {"defect": "Se on Ge's site"}, "method": {"name": "HSE06 supercell at one k-point, with the atoms held where r²SCAN+rVV10 left them after a search in PBEsol, and corrected for its size", "program": "VASP 6.6.1, with our DFT code for the band gap and the permittivities, and pydefect 0.10.1 for the correction", "known_error": "This sort of defect wasn't checked systematically, but donors' levels deeper than 0.1 eV were 0.3 eV from measured ones on average, and anion vacancies' 0.5 eV; it binds localised holes less deeply than our study in r²SCAN, by up to 2 eV in the widest gaps."}, "notes": ["Charges from +2 to −2 were calculated, in a supercell of 48 atoms whose images lie 11.2 Å apart. There, at one mean-value k-point, away from Γ, VASP relaxed 19 defect structures with PBEsol, and then, with r²SCAN+rVV10, the best at each charge that the defect held. A relaxation stops, often at its first step in the second functional, once it is predicted to gain under 4 meV more in the first or 8 meV in the second, and that gain is counted. One that runs out of steps may have up to 50 meV left. The size correction (after Kumagai and Oba) uses a static permittivity of 15 to 28 by axis.", "Only the nearest neighbours are listed, so longer bonds may be left out.", "The remaining notes are on the crystal's structure and ground state.", "The gap in r²SCAN+rVV10 is typically 20 to 30% too narrow, by our tests."], "caution": "Some of these results are doubtful; see the notes after them.", "values": {"host_band_gap_eV": 1.6, "stable_charges": [2, 0, -1, -2], "transition_levels": [{"charges": "+2/0", "above_valence_band_eV": 0.55, "below_conduction_band_eV": 1.05}, {"charges": "0/-1", "above_valence_band_eV": 0.79, "below_conduction_band_eV": 0.8}, {"charges": "-1/-2", "above_valence_band_eV": 0.81, "below_conduction_band_eV": 0.79}]}, "structure": {"cell": {"a": 6.893, "b": 6.885, "c": 8.728, "alpha": 91.09, "beta": 110.97, "gamma": 113.61}, "sites": [["Tl", "2i", 0.1126, 0.4422, 0.3322], ["Tl", "2i", 0.2503, 0.1778, 0.8938], ["Ge", "2i", 0.4318, 0.0483, 0.3126], ["Se", "2i", 0.2245, 0.9656, 0.4932], ["Se", "2i", 0.2357, 0.7755, 0.0794], ["Se", "2i", 0.4842, 0.6025, 0.7353]], "relaxed_in": "r²SCAN+rVV10", "starting_structure": "a calculated one from the Materials Project"}, "ground_state": {"method": "r²SCAN+rVV10", "program": "our DFT code", "energy_above_hull_meV_per_atom": 0, "magnetic_order": "none"}, "notes_on_the_results": {"notes": ["VASP then ran HSE06 on six of the defect's structures and on the perfect cell, with the atoms held. Those are the states that were stable in r²SCAN or might become so, and the hybrid hasn't tested any other charge. The valence-band top is the perfect cell's highest level, moved by r²SCAN's step from its k-point to the true top, and the gap of 1.6 eV is HSE06's by our DFT code. These values leave out spin–orbit coupling, which narrows the ground state's gap by 0.04 eV.", "As the Fermi level rises through the gap, the defect's charge goes from +2 to 0, then −1, then −2. (+2/0) lies 0.55 eV above the valence-band top and 1.05 eV below the conduction-band bottom. It takes more than one electron at once (negative U), and there the charge +1 lies 0.20 eV higher. (0/−1) lies 0.79 eV above the valence-band top and 0.80 eV below the conduction-band bottom. (−1/−2) lies 0.81 eV above the valence-band top and 0.79 eV below the conduction-band bottom.", "Counting from the valence-band top, the study from r²SCAN+rVV10's energies, in the same gap, has (+2/0) at 0.33 eV; (0/−1) unsettled at 0.59 eV; (−1/−2) at 0.86 eV. That study's energy at a charge of −1 isn't plain r²SCAN's, whose self-interaction tends to spread a carrier. The trapped hole's energy is taken from its orbital, as calculated in the same structure without that carrier.", "At a charge of +2, it has 3 Se at 2.31 to 2.49 Å, where Ge had 4 Se at 2.31 to 2.42 Å (of which 1 Se is now 3.43 Å away), and lies 0.4 Å off the site, and one Se atom has moved 1.2 Å away from the defect's site. At a charge of 0, it has 3 Se at 2.33 to 2.60 Å, where Ge had 4 Se at 2.31 to 2.42 Å (of which 1 Se is now 2.93 Å away). At a charge of −1, with one unpaired electron and 66% of the atoms' spin on three Se, it has 2 Se at 2.34 to 2.39 Å, where Ge had 4 Se at 2.31 to 2.42 Å (of which 2 Se are now 2.95 to 3.30 Å away), and lies 0.7 Å off the site. At a charge of −2, it has 3 Se at 2.44 to 2.76 Å, where Ge had 4 Se at 2.31 to 2.42 Å (of which 1 Se is now 3.54 Å away), and lies 0.8 Å off the site.", "With self-interaction taken out, the study in r²SCAN traps a hole 0.86 eV from the valence-band top, at a charge of −1. Methods can differ by half an eV or more on such a carrier, even on one structure.", "The charge −1 is stable by only 0.01 eV, which is within this method's error, so it may not be stable at all."]}, "run_times": {"this_property": ["Our DFT code, r²SCAN single point (12 atoms, 36 k-points): 15 s on 4 vCPUs (AMD EPYC).", "Our DFT code, r²SCAN single point (12 atoms, 120 k-points): 12 s on 16 vCPUs (AMD EPYC).", "Our DFT code, r²SCAN single point with band energies, 3 runs (12 atoms, 36 k-points): from 11 s (bands at 75 k-points) to 15 s (bands at 106 k-points) on 16 vCPUs (AMD EPYC), summing to 39 s.", "Our DFT code, HSE06 single point with band energies (12 atoms, 48 k-points, bands at 5 k-points): 2.6 min on 32 vCPUs (Intel Xeon).", "Our DFT code, r²SCAN single point with band energies (12 atoms, 60 k-points, bands at 4 k-points): 34 s on 4 vCPUs (Intel Xeon).", "Our DFT code, r²SCAN DFPT Γ-point phonons, permittivity and Born charges with their ground state (12 atoms, 80 k-points, 180-point k-mesh for the density and further k-points of its own for the field's response): 2.4 min on 16 vCPUs (AMD EPYC).", "Our DFT code, r²SCAN DFPT Γ-point phonons with their ground state (12 atoms, 280 k-points): 3.2 min on 16 vCPUs (AMD EPYC).", "pydefect, finite-size charge corrections, 27 runs: 2 to 5 s each on 4 vCPUs, summing to 73 s.", "Its runs, timed or not, include those on the perfect crystal, and the semilocal search for the defect's structures."]}}